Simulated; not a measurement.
{"formula": "Fe3O3(PO4)", "space_group": "R3m", "property": "effective masses", "method": {"name": "r²SCAN+U without spin–orbit coupling or phonons, as the bare bands' conductivity masses, averaged over each edge's carriers at 300 K", "program": "The DFT code and BoltzTraP2 26.3.1", "known_error": "We have no test on magnets or on bands as narrow as its electrons', whose masses depend strongly on the functional and the U, and whose real carriers often hop as small polarons."}, "notes": ["A carrier's mass is the harmonic mean over directions.", "The distance to the next band is the least at one k-point, among the states within 0.1 eV of the edge.", "The moments are held in their order, which a real crystal may have lost at 300 K. Another order, even of nearly the same energy, can halve or double a heavy mass.", "These masses can depend strongly on the U, and with the same U two codes differed by a quarter in one of our tests. Real carriers in such a crystal may hop as small polarons, which are left out.", "The remaining notes are on the crystal's structure and ground state.", "In our tests on oxides, the gap in r²SCAN with a U missed measured ones by 0.5 eV on average, and was about as often too wide as too narrow.", "r²SCAN+U can choose the wrong magnetic order, or give one to a crystal that really has none."], "structure": {"cell": {"a": 8.03, "c": 6.871}, "sites": [["Fe", "9b", 0.1298, 0.8702, 0], ["P", "3a", 0, 0, 0.5922], ["O", "3a", 0, 0, 0.8223], ["O", "9b", 0.2066, 0.7934, 0.7745], ["O", "9b", 0.2283, 0.7717, 0.1966]], "relaxed_in": "r²SCAN+U (U = 2.5 eV on Fe)", "starting_structure": "a measured one from the Crystallography Open Database"}, "values": {"electron_mass_mₑ": 26, "electron_masses_by_direction_mₑ": {"in the ab plane": 26, "along c": 26}, "electron_density_of_states_mass_mₑ": 21, "effective_density_of_conduction_states_at_300_K_per_cm3": 2.5e+21, "distance_to_the_next_conduction_band_of_its_spin_eV": 0.0, "hole_mass_mₑ": 2.6, "hole_masses_by_direction_mₑ": {"in the ab plane": 3.1, "along c": 2.0}, "hole_density_of_states_mass_mₑ": 5.2, "effective_density_of_valence_states_at_300_K_per_cm3": 2.9e+20, "distance_to_the_next_valence_band_of_its_spin_eV": 0.1}, "ground_state": {"method": "r²SCAN+U", "program": "dft", "energy_above_hull_meV_per_atom": 6, "magnetic_order": "antiferromagnetic"}, "notes_on_the_results": {"notes": ["The magnetic cell is twice as large as the crystal's primitive cell. That folds the bands, so the next band can be the same one, brought from another wavevector."]}, "run_times": {"this_property": ["r²SCAN+U single point with band energies, 5 runs (22 atoms, 175 k-points, spin-polarised): from 32 s (bands at 40 k-points) to 96 s (bands at 320 k-points) on 16 vCPUs, summing to 5.2 min.", "BoltzTraP2, band interpolation and Boltzmann transport (22 atoms, 22 bands, 227 irreducible k-points): 9 s on 4 vCPUs (AMD EPYC).", "Together these used 85 vCPU-minutes."]}}